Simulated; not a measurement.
{"formula": "Ti2Sn", "space_group": "Pnma", "property": "electric field gradients and quadrupole couplings", "method": {"name": "r²SCAN", "program": "dft", "known_error": "In our tests on 74 crystals, none a known magnet or with a U, 83 quadrupole couplings lay typically 10% from the measured ones, but small ones can be far off, and in four salts with nearly degenerate d orbitals Fe's Mössbauer splittings were mostly 1.6 to 3 times too large."}, "notes": ["The gradients are for atoms at rest. Vzz is the tensor's principal value of largest size. A coupling is the size of eQVzz/h, for the isotope's tabulated quadrupole moment Q (Stone, IAEA, INDC(NDS)-0833, 2021). A site's number counts its element's sites in the structure's order.", "Spin–orbit coupling is left out, which can move the gradients at and beside Sn. In our tests it moved some heavy elements' by next to nothing, and Bi's in Bi₂Se₃ by over half.", "The gradients are those of the magnetic state, whose order, uneven filling of the orbitals or slight distortion can give a site a gradient or an asymmetry that the structure's symmetry forbids. Where it makes a site's atoms differ, the largest is given. An NQR line leaves out the hyperfine field of that order, which would split it.", "The remaining notes are on the crystal's structure and ground state.", "r²SCAN can give a metal moments that are too large, or that the real one lacks, and can choose the wrong order."], "caution": "Some of these results are doubtful; see the notes after them.", "values": {"sites": {"Ti1": {"Vzz_1e21_V_per_m2": -1.49, "asymmetry": 0.04, "Vzz_axis": "towards a neighbouring Ti", "isotope": "49Ti", "quadrupole_coupling_size_MHz": 8.89, "highest_NQR_line_MHz": 1.9}, "Ti2": {"Vzz_1e21_V_per_m2": 2.29, "asymmetry": 0.49, "Vzz_axis": "at 13° to its shortest bond (to Sn)", "isotope": "49Ti", "quadrupole_coupling_size_MHz": 13.6, "highest_NQR_line_MHz": 2.85}, "Sn": {"Vzz_1e21_V_per_m2": 8.28, "asymmetry": 0.21}}}, "structure": {"cell": {"a": 5.614, "b": 4.556, "c": 8.664}, "sites": [["Ti", "4c", 0.1256, 0.25, 0.1968], ["Ti", "4c", 0.1508, 0.25, 0.5325], ["Sn", "4c", 0.1696, 0.25, 0.8644]], "relaxed_in": "r²SCAN", "starting_structure": "a calculated one from the Alexandria database"}, "ground_state": {"method": "r²SCAN", "program": "dft", "energy_above_hull_meV_per_atom": 0, "magnetic_order": "antiferromagnetic", "kind_of_order_is_decided_in_this_method": false}, "notes_on_the_results": {"notes": ["At Sn, a coarser mesh of k-points may change the gradient by up to a quarter, or by 0.04 × 10²¹ V/m² where it is small.", "The remaining notes are on the crystal's structure and ground state.", "The magnetic order is undecided, since the lowest states are too close to rank with confidence."]}, "run_times": {"this_property": ["r²SCAN single point with electric field gradients, 2 runs (12 atoms, spin-polarised): 79 s (384 k-points) and 2.3 min (800 k-points) on 16 vCPUs."]}}